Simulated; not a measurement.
{"formula": "Ni3Sn4", "space_group": "C2/m", "property": "relaxed structure and ground state", "method": {"name": "RPBE", "program": "dft", "in_general": "The crystal is relaxed with density functional theory in a plane-wave PAW code, using RPBE, a GGA functional, with spin. DFT starts from a learned potential's guess (PET-MAD or PET-OMat) where that lies near the starting structure, and from the starting structure too where the guess goes far. A few collinear magnetic orders are tried wherever a moment survives, and the relaxation keeps the starting symmetry unless such an order lowers it. All this is at 0 K, for perfectly ordered crystals, without zero-point energy, spin–orbit coupling, a Hubbard U or long-range dispersion forces."}, "structure": {"cell": {"a": 12.414, "b": 4.138, "c": 5.321, "beta": 105.03}, "sites": [["Ni", "2a", 0, 0, 0], ["Ni", "4i", 0.2161, 0, 0.3364], ["Sn", "4i", 0.1717, 0, 0.8124], ["Sn", "4i", 0.4277, 0, 0.6875]], "relaxed_in": "RPBE", "starting_structure": "a measured one from the Crystallography Open Database", "before_relaxation": {"space_group": "C2/m", "cell": {"a": 12.214, "b": 4.06, "c": 5.219, "beta": 105}, "sites": [["Ni", "2a", 0, 0, 0], ["Ni", "4i", 0.2147, 0, 0.3369], ["Sn", "4i", 0.1718, 0, 0.8123], ["Sn", "4i", 0.4286, 0, 0.6864]]}}, "values": {"volume_Å3_per_atom": 18.86, "density_g_per_cm3": 8.19, "formation_energy_eV_per_atom": -0.18, "band_gap_eV": 0.0, "magnetic_order": "none"}, "measured": ["Measured at an unlisted temperature: a = 12.214 Å, b = 4.060 Å, c = 5.219 Å and β = 105.00° (Jeitschko and Jaberg, Acta Crystallographica B 38, 598, 1982; COD 2106093). The relaxed volume is 5.6% larger. In the measured cell, the relaxed fractional coordinates put every atom within 0.02 Å of its measured place."], "notes_on_the_results": {"notes": ["Relaxed Ni₃Sn₄: space group C2/m, 7 atoms in the primitive cell, 18.86 Å³ per atom, 8.19 g/cm³", "Neighbours: Ni1 has 6 Sn (2 at 2.58 and 4 at 2.66 Å) and 2 Ni at 2.81 Å. Ni2 has 3 Ni (2 at 2.69 and 1 at 2.81 Å) and 7 Sn at 2.70 to 2.80 Å. Sn1 has 5 Ni at 2.58 to 2.73 Å and 5 Sn (2 at 3.17, 2 at 3.34 and 1 at 3.41 Å). Sn2 has 5 Ni (2 at 2.66, 2 at 2.71 and 1 at 2.80 Å) and 5 Sn (1 at 3.01, 3 at 3.34 and 1 at 3.41 Å).", "Formation energy: −0.180 eV per atom, from ferromagnetic fcc Ni (space group Fm-3m) and grey Sn (space group Fd-3m).", "Magnetism: no moments. No lower state came from starting with parallel spins.", "Band gap (RPBE): none, so it is a metal. The density of states at the Fermi level, averaged over about 0.1 eV, is 0.44 per eV per atom."]}, "run_times": {"this_calculation": ["RPBE single point, 5 runs (7 atoms): from 8 s (80 k-points, spin-polarised) to 23 s (768 k-points) on 4 vCPUs (Intel Xeon), summing to 66 s.", "RPBE relaxation (7 atoms, 315 k-points, 6 steps): 5 s on 16 vCPUs (AMD EPYC).", "RPBE single point with band energies (7 atoms, 360 k-points, bands at 488 k-points): 11 s on 16 vCPUs (Intel Xeon).", "Together these used 8.7 vCPU-minutes."]}}